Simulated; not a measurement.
{"formula": "Ba2Pd4InSn3", "space_group": "P-4m2", "property": "relaxed structure and formation energy", "method": {"name": "r²SCAN", "program": "dft", "known_error": "On alloys and other crystals with few anions or none in our tests, it missed measured formation enthalpies by 0.05 eV per atom and volumes by 1.5% on average. Its competing phases and elements may have used any of our builds. Put on one zero, their energies agreed within 0.13 meV per atom in nine of ten, but about one magnetic run in fifty ended in another state."}, "notes": ["A learned potential took the relaxation's first steps, and DFT finished it. No distortion of lower symmetry was looked for, except any that an order of spins or orbitals brings, so the crystal may be unstable against one.", "The values with spin–orbit coupling rest on a further run, with no atom moved. All the others leave it out.", "The hull is built from a list of measured and predicted phases of these elements, in the same method. Most of those were relaxed by a learned potential and then loosely by DFT, which in a few left the potential's cell as it was.", "In our tests the cohesive energies of 22 transition metals missed by 0.4 eV per atom on average, and a compound carries its elements' errors in proportion.", "The states at the Fermi level are averaged over about 0.1 eV.", "A label such as Pd1 counts that element's sites, in the structure's order.", "Our list of phases has no other structure of this formula, so none was compared.", "r²SCAN puts grey tin, the reference for Sn, about 0.1 eV per atom too far below white tin, the metal (against the real difference in Mehl et al., arXiv:2010.07168). So a metal's formation energy can be about 0.1 eV too high for each Sn atom, as our fit to measured intermetallics also finds, with a wide scatter. That changes its energy above the hull only where elemental Sn is a competing phase."], "values": {"formation_energy_eV_per_atom": -0.739, "energy_above_hull_meV_per_atom": 1, "cohesive_energy_eV_per_atom": 4.01, "band_gap_eV": 0.0, "states_at_fermi_level_per_eV_per_atom": 0.66, "unenhanced_sommerfeld_coefficient_mJ_per_K2_per_mol_of_atoms": 1.55, "density_g_per_cm3": 7.93, "volume_Å3_per_atom": 24.52, "magnetic_order": "none", "formation_energy_with_spin_orbit_eV_per_atom": -0.736, "band_gap_with_spin_orbit_eV": 0.0, "states_at_fermi_level_with_spin_orbit_per_eV_per_atom": 0.66, "dimensions_of_bonding": 3, "is_polar": false, "nearest_neighbours_Å": {"Pd–Sn": 2.7, "Pd–In": 2.76, "Ba–Pd": 3.56}, "neighbours": {"Ba": "8 Pd (4 at 3.56 and 4 at 3.63 Å), 2 In at 3.64 Å and 7 Sn (6 at 3.64 and 1 at 3.91 Å)", "Pd1 and Pd2": "4 Sn at 2.70 Å, 4 Pd at 3.37 Å and 4 Ba at 3.56 Å", "Pd3": "3 Sn (1 at 2.73 and 2 at 2.76 Å), 2 In at 2.76 Å and 4 Ba at 3.63 Å", "In": "4 Pd at 2.76 Å, 4 Sn at 3.37 Å and 4 Ba at 3.64 Å [distorted cuboctahedron]", "Sn1": "4 Pd at 2.76 Å, 4 In at 3.37 Å and 4 Ba at 3.64 Å [distorted cuboctahedron]", "Sn2": "5 Pd (4 at 2.70 and 1 at 2.73 Å) and 5 Ba (4 at 3.64 and 1 at 3.91 Å)"}, "lowest_mixture_of_other_formulas": [{"formula": "BaPd2Sn2", "space_group": "P2_1/m", "share_of_atoms": 0.6, "formation_energy_eV_per_atom": -0.752, "structure_is_from": "OQMD"}, {"formula": "BaPdSn", "space_group": "P2_1/c", "share_of_atoms": 0.18, "formation_energy_eV_per_atom": -0.83, "structure_is_from": "OQMD"}, {"formula": "BaPd3In2", "space_group": "P6mm", "share_of_atoms": 0.12, "formation_energy_eV_per_atom": -0.707, "structure_is_from": "our own calculations"}, {"formula": "Pd2In3", "space_group": "P-3m1", "share_of_atoms": 0.1, "formation_energy_eV_per_atom": -0.556, "structure_is_from": "the Materials Project"}], "energy_above_that_mixture_meV_per_atom": 1}, "structure": {"cell": {"a": 4.768, "c": 10.784}, "sites": [["Ba", "2g", 0, 0.5, 0.2453], ["Pd", "1a", 0, 0, 0], ["Pd", "1b", 0.5, 0.5, 0], ["Pd", "2g", 0, 0.5, 0.6293], ["In", "1c", 0.5, 0.5, 0.5], ["Sn", "1d", 0, 0, 0.5], ["Sn", "2g", 0, 0.5, 0.8829]], "relaxed_in": "r²SCAN", "before_relaxation": {"source": "a calculated one from the Alexandria database", "space_group": "P-4m2", "cell": {"a": 4.843, "c": 10.7}, "sites": [["Ba", "2g", 0, 0.5, 0.2447], ["Pd", "1a", 0, 0, 0], ["Pd", "1b", 0.5, 0.5, 0], ["Pd", "2g", 0, 0.5, 0.6293], ["In", "1c", 0.5, 0.5, 0.5], ["Sn", "1d", 0, 0, 0.5], ["Sn", "2g", 0, 0.5, 0.8839]]}}, "notes_on_the_results": {"notes": ["The formation energy is relative to bcc Ba, fcc Pd (ferromagnetic in r²SCAN, unlike the real metal; the moments lower that metal by about 10 meV per Pd atom), tetragonal In and grey Sn.", "The relaxed crystal is itself among the listed phases, one from Alexandria.", "No lower state came from starting with parallel or opposed spins."]}, "run_times": {"relaxation_and_ground_state": ["The learned potential PET-MAD, first guess at the structure, which DFT may not use (10 atoms): 12 s on 4 vCPUs (AMD EPYC).", "r²SCAN single point, 10 runs: from 12 s (10 atoms, 128 k-points, light settings) to 40 s (20 atoms, 64 k-points, spin-polarised, light settings) on 4 vCPUs (AMD EPYC), summing to 4.0 min.", "r²SCAN single point (20 atoms, 64 k-points, spin-polarised, light settings): 23 s on 16 vCPUs (AMD EPYC).", "r²SCAN relaxation (10 atoms, 192 k-points, 4 steps): 10 s on 16 vCPUs (AMD EPYC).", "r²SCAN single point with band energies (10 atoms, 192 k-points, bands at 93 k-points): 14 s on 16 vCPUs (AMD EPYC).", "r²SCAN single point with density of states (10 atoms, 72 k-points, 576-point k-mesh for the density of states): 29 s on 4 vCPUs (AMD EPYC).", "r²SCAN+SOC single point with density of states (10 atoms, 72 k-points, 576-point k-mesh for the density of states): 31 s on 16 vCPUs (AMD EPYC).", "Together these used 40 vCPU-minutes."]}}